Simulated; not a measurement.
{"formula": "Ca2RhIrGe4", "space_group": "Amm2", "property": "orbital make-up of the electronic states", "method": {"name": "r²SCAN, with Löwdin's projections of the states", "program": "our DFT code", "known_error": "In our tests on 61 crystals, our DFT code and VASP agreed within 0.05 eV on a centre and 1 point on a share nine times in ten, but another choice of orbitals often changes a share by 10 to 60% of itself, and typically moves a centre by 0.1 eV, or by 0.3 for an early metal's d and 0.7 for a metal's p."}, "notes": ["Our DFT code projects the states on free atoms' orbitals, made orthogonal by Löwdin's method, and our own script averages over energy, so counts and shares are approximate.", "A shell's centre is the mean energy of the middle 80% of its filled states, over all its element's atoms, and its marks are the means around their 10% and 90% points. Its count includes its share of the bonds, so a formally empty shell has one too.", "Energies are from the Fermi level, and states are counted down to −12 eV, or −17 for Ge 4s and Ge 4p. A shell may have gaps between its marks, so its centre is a mean and needn't be a level. Weight in a distant band can pull a mark far out, and the centre too.", "Densities of states are of both spins, and are converged to about 5%, except beside narrow peaks and in dips. Those at the Fermi level are averaged over about 0.1 eV, so beside a steep edge they take in its tail.", "The rest of the states lies in shells that aren't named, such as most elements' outer s, or in no orbital, as between the atoms. Most metals' empty p shells aren't projected on, so their neighbours' counts and shares take in part of that weight.", "The empty d shell of Ca is projected on for the shares, and not for the counts.", "The d shell of Ca is wide enough to take in part of the neighbours' states, so its weight at the Fermi level can be too high.", "These states are calculated without spin–orbit coupling, which would split Ir 5d."], "structure": {"cell": {"a": 6.945, "b": 4.081, "c": 10.734}, "sites": [["Ca", "2a", 0, 0, 0], ["Ca", "2b", 0.5, 0, 0.1319], ["Rh", "2a", 0, 0, 0.2754], ["Ir", "2b", 0.5, 0, 0.8559], ["Ge", "4c", 0.1997, 0, 0.7174], ["Ge", "4c", 0.2978, 0, 0.4107]], "relaxed_in": "r²SCAN", "starting_structure": "a calculated one from the Open Quantum Materials Database"}, "values": {"filled_shells": {"Rh 4d": {"electrons_per_atom": 8.5, "centre_eV": -2.88, "lower_mark_eV": -5.1, "upper_mark_eV": -1.2}, "Ir 5d": {"electrons_per_atom": 8.2, "centre_eV": -3.08, "lower_mark_eV": -5.6, "upper_mark_eV": -1.2}, "Ge 4s": {"electrons_per_atom": 1.5, "centre_eV": -8.73, "lower_mark_eV": -11.0, "upper_mark_eV": -3.0}, "Ge 4p": {"electrons_per_atom": 3.0, "centre_eV": -3.31, "lower_mark_eV": -7.0, "upper_mark_eV": -0.7}}, "states_at_the_fermi_level_per_eV_per_atom": 0.4, "mean_states_per_eV_per_atom_in_ranges_from_the_fermi_level": {"−1.5 to 0 eV": 0.5, "−0.3 to 0 eV": 0.41, "0 to 0.3 eV": 0.39, "0 to 1.5 eV": 0.32}, "shares_at_the_fermi_level_percent": {"Ge 4p": 40, "Ca 3d": 17, "Ir 5d": 15, "Rh 4d": 14, "Ge 4s": 8, "the rest": 7}, "states_at_the_fermi_level_per_eV_per_atom_of_its_element": {"Ca 3d": 0.26, "Rh 4d": 0.45, "Ir 5d": 0.47, "Ge 4s": 0.065, "Ge 4p": 0.32}}, "ground_state": {"method": "r²SCAN", "program": "our DFT code", "energy_above_hull_meV_per_atom": 77, "magnetic_order": "none"}, "notes_on_the_results": {"notes": ["Within 1.5 eV of the Fermi level the density of states, per eV and atom and averaged over about 0.1 eV, is highest (0.74) at the lower end of that range. Within 1.5 eV of the Fermi level it is lowest (0.24) at the upper end of that range."]}, "run_times": {"this_property": ["Our DFT code, r²SCAN single point with density of states, 2 runs (8 atoms, 405 k-points, 2,890-point k-mesh for the density of states): 49 to 58 s each on 16 vCPUs (AMD EPYC).", "Of these, the runs added for the analysis of the shells (methods run: r²SCAN) used 15 vCPU-minutes.", "Of these, the runs added for the analysis of the Fermi level (methods run: r²SCAN) used 13 vCPU-minutes.", "A calculation may also rest on runs that weren't added for it."]}}